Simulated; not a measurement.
{"formula": "Co3Ni7", "space_group": "Amm2", "property": "relaxed structure and formation energy", "method": {"name": "r²SCAN", "program": "dft", "known_error": "On magnetic metals in our tests, it missed measured formation enthalpies by 0.08 eV per atom and volumes by 2% on average. Its competing phases and elements may have used one too. Put on one zero, their energies agreed within 0.13 meV per atom in nine of ten, but about one magnetic run in fifty ended in another state."}, "notes": ["A learned potential took the relaxation's first steps, and DFT finished it. No distortion of lower symmetry was looked for, except any that an order of spins or orbitals brings, so the crystal may be unstable against one.", "The hull is built from a list of measured and predicted phases of these elements, in the same method. Most of those were relaxed by a learned potential and then loosely by DFT, which in a few left the potential's cell as it was.", "In our tests the cohesive energies of 22 transition metals missed by 0.4 eV per atom on average, and a compound carries its elements' errors in proportion.", "The states at the Fermi level are averaged over about 0.1 eV.", "A label such as Co1 counts that element's sites, in the structure's order.", "The formation energy is relative to ferromagnetic fcc Co (lower in r²SCAN than its usual form) and ferromagnetic fcc Ni.", "r²SCAN puts the magnetic metals Cr, Fe and Co too low in energy beside many of their compounds, so one that has been made can seem unstable, most of all where that element is among its competing phases. In our tests, the formation energies of CoSb, Co₂P, Zr₂Co, HfCo₂, FeGe, FeSi and Cr₃Si lay about 0.1 to 0.2 eV per atom above measured ones, but those of Pt's alloys with Cr or Fe (CrPt₃, FePt, FePt₃ and Fe₃Pt) lay about as far below.", "r²SCAN can give a metal moments that are too large, or that the real one lacks, and can choose the wrong order."], "values": {"formation_energy_eV_per_atom": -0.004, "energy_above_hull_meV_per_atom": 11, "cohesive_energy_eV_per_atom": 4.68, "band_gap_eV": 0.0, "states_at_fermi_level_per_eV_per_atom": 0.84, "unenhanced_sommerfeld_coefficient_mJ_per_K2_per_mol_of_atoms": 1.98, "density_g_per_cm3": 9.21, "volume_Å3_per_atom": 10.6, "magnetic_order": "ferromagnetic", "kind_of_order_is_decided_in_this_method": true, "net_moment_μB_per_formula_unit": 10.84, "dimensions_of_bonding": 3, "is_polar": true, "nearest_neighbours_Å": {"Co–Co": 2.43, "Co–Ni": 2.43, "Ni–Ni": 2.44}, "neighbours": {"Co1": "4 Co (2 at 2.43 and 2 at 2.44 Å) and 8 Ni (2 at 2.45, 2 at 2.46 and 4 at 2.49 Å) [cuboctahedron]", "Co2 and Co3": "10 Ni at 2.43 to 2.49 Å and 2 Co at 2.43 to 2.44 Å [cuboctahedron]", "Ni1, Ni3, Ni4 and Ni6": "10 Ni at 2.44 to 2.49 Å and 2 Co at 2.45 to 2.47 Å [cuboctahedron]", "Ni2 and Ni7": "6 Ni at 2.44 to 2.46 Å and 6 Co at 2.45 to 2.49 Å [cuboctahedron]", "Ni5": "8 Co (4 at 2.43 and 4 at 2.49 Å) and 4 Ni (2 at 2.45 and 2 at 2.46 Å) [cuboctahedron]"}, "lowest_mixture_of_other_formulas": [{"formula": "CoNi8", "space_group": "I4/mmm", "share_of_atoms": 0.514, "formation_energy_eV_per_atom": -0.007, "structure_is_from": "Alexandria"}, {"formula": "CoNi", "space_group": "Pmma", "share_of_atoms": 0.486, "formation_energy_eV_per_atom": -0.024, "structure_is_from": "our own calculations"}], "energy_above_that_mixture_meV_per_atom": 11}, "structure": {"cell": {"a": 3.519, "b": 3.522, "c": 17.101}, "sites": [["Co", "2a", 0, 0, 0], ["Co", "2a", 0, 0, 0.4012], ["Co", "2b", 0.5, 0, 0.0978], ["Ni", "2a", 0, 0, 0.1988], ["Ni", "2a", 0, 0, 0.5999], ["Ni", "2a", 0, 0, 0.7998], ["Ni", "2b", 0.5, 0, 0.3012], ["Ni", "2b", 0.5, 0, 0.4995], ["Ni", "2b", 0.5, 0, 0.6989], ["Ni", "2b", 0.5, 0, 0.8996]], "relaxed_in": "r²SCAN", "before_relaxation": {"source": "a calculated one from the Alexandria database", "space_group": "Amm2", "cell": {"a": 3.533, "b": 3.536, "c": 17.442}, "sites": [["Co", "2a", 0, 0, 0], ["Co", "2a", 0, 0, 0.4011], ["Co", "2b", 0.5, 0, 0.0982], ["Ni", "2a", 0, 0, 0.1989], ["Ni", "2a", 0, 0, 0.5998], ["Ni", "2a", 0, 0, 0.7996], ["Ni", "2b", 0.5, 0, 0.3012], ["Ni", "2b", 0.5, 0, 0.4996], ["Ni", "2b", 0.5, 0, 0.6993], ["Ni", "2b", 0.5, 0, 0.9]]}}, "notes_on_the_results": {"notes": ["Another structure of this formula, one from Alexandria in space group C2/m, lies 7 meV per atom above the crystal."]}, "run_times": {"relaxation_and_ground_state": ["The learned potential PET-OMat, first guess at the structure, which DFT may not use (10 atoms): 8 s on 4 vCPUs (AMD EPYC).", "r²SCAN single point, 6 runs (10 atoms): from 20 s (80 k-points, spin-polarised) to 53 s (280 k-points, spin-polarised, light settings) on 4 vCPUs (AMD EPYC), summing to 3.5 min.", "r²SCAN single point, 6 runs (spin-polarised): from 21 s (20 atoms, 140 k-points, light settings) to 58 s (20 atoms, 392 k-points) on 16 vCPUs, summing to 3.7 min.", "r²SCAN relaxation, 7 runs (spin-polarised, 5 steps): from 35 s (10 atoms, 432 k-points) to 2.5 min (20 atoms, 392 k-points) on 16 vCPUs (AMD EPYC), summing to 8.9 min.", "r²SCAN single point, 34 runs (10 atoms, 280 k-points, spin-polarised, light settings): 1.9 to 4.0 min each on 4 vCPUs (AMD EPYC), summing to 82 min.", "r²SCAN single point, 22 runs (spin-polarised, light settings): from 46 s to 5.8 min (both of those: 20 atoms, 140 k-points) on 16 vCPUs, summing to 48 min.", "r²SCAN single point, with its SCF unconverged, 7 runs (10 atoms, 280 k-points, spin-polarised, light settings): 5.2 to 6.7 min each on 4 vCPUs (AMD EPYC), summing to 40 min.", "r²SCAN relaxation (10 atoms, 432 k-points, spin-polarised, 2 steps): 1.7 min on 16 vCPUs (AMD EPYC).", "r²SCAN single point with band energies (10 atoms, 800 k-points, bands at 346 k-points, spin-polarised): 59 s on 16 vCPUs (AMD EPYC).", "Together these used 25 vCPU-hours."]}}